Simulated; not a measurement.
{"formula": "SrLaGa4", "space_group": "P6/mmm", "property": "optical response and colour of a metal", "method": {"name": "r²SCAN", "program": "dft", "known_error": "In our tests on 21 metals, its reflectance near 633 nm missed the measured one by 4 percentage points in the median, but by 19 to 28 in copper, TiN and AuAl₂, and in an earlier test by 38 in VN."}, "notes": ["The spectrum is that of independent particles, without local fields or spin–orbit coupling. The free electrons' damping isn't calculated, but taken as 0.1 eV. The transitions between bands are smeared by 0.1 eV, and their lifetimes, which would smooth peaks and dips, are left out.", "A reflectance is a flat surface's at normal incidence, and the colour is that of its mirror reflection in daylight. They and ε are means over polarisations. The film is free-standing and has that mean ε, and the sunlight is AM1.5G. The sphere is far smaller than the wavelength, and a value for a range is a mean over photon energy. The dip is the lowest clear local minimum from 390 to 750 nm, and its place is only rough.", "r²SCAN misplaces the f levels of La, so the transitions from or to them are unreliable.", "The lowest plasmon is taken as the first energy at which ε₁ rises through zero with an ε₂ under 2, or under 5 if that zero is sharp. The strongest peak of energy loss can lie far higher. Over 8 eV ε₁ often grazes zero, so the plasmon can be many eV wide, and another zero could have counted. Its energy hasn't been tested against measurement."], "structure": {"cell": {"a": 4.315, "c": 9.22}, "sites": [["Sr", "1a", 0, 0, 0], ["La", "1b", 0, 0, 0.5], ["Ga", "4h", "1/3", "2/3", 0.2634]], "relaxed_in": "r²SCAN", "starting_structure": "a calculated one, made by putting other elements into a structure from the Materials Project or the Crystallography Open Database and relaxing it with the learned potential PET-OMat"}, "values": {"unscreened_plasma_energy_of_free_electrons_eV": 2.84, "least_unscreened_plasma_energy_over_polarisations_eV": 1.44, "polarisation_of_plasmon_and_onset": "across c", "lowest_plasmon_eV": 12.58, "interband_onset_eV": null, "reflectance_percent": {"450 nm": 45, "550 nm": 43, "633 nm": 46, "650 nm": 48}, "permittivity_at_633_nm": {"ε1": 1.3, "ε2": 16}, "dip_in_reflectance": {"wavelength_nm": 520, "reflectance_percent": 40}, "interband_ε2": {"0.5 eV": 23, "0.75 eV": 18, "1 eV": 20, "1.25 eV": 25, "1.5 eV": 21, "2 eV": 15, "3 eV": 15, "5 eV": 7.9}, "colour_CIELAB": {"L*": 72, "a*": 5, "b*": -2, "C*": 5}, "sunlight_absorbed_by_an_opaque_piece_percent": 52, "daylight_through_a_10_nm_film_percent": 32, "width_of_hyperbolic_range_eV": 0.0, "absorption_of_a_small_sphere_in_water_um2_per_um3": {"400 to 700 nm": 14, "700 to 1350 nm": 5.5}, "mean_interband_ε2_from_800_to_2500_nm": 21}, "ground_state": {"method": "r²SCAN", "program": "dft", "energy_above_hull_meV_per_atom": 0, "magnetic_order": "none"}, "notes_on_the_results": {"notes": ["The free electrons' plasma energy is 2.84 eV (3.3 across c and 1.4 along c). The plasmon is given for light polarised across c, where the crystal conducts best. That polarisation's ε₁ first rises through zero at 0.65 eV, but with an ε₂ of 21 that is too damped to count as a plasmon. The lowest zero that is sharp, or has little loss, is the plasmon at 12.58 eV.", "Up to 8 eV, the mean ε₂ of the transitions between bands has local peaks of 25 at 0.4 eV, 25 at 1.2 eV, 16 at 2.9 eV and 11 at 4.2 eV. For light polarised across c, the ε₂ of the transitions between bands is already over 1 at 0.3 eV, the lowest energy that is looked at, so no onset is given. A clear window, in which it stays under 1 just above the plasmon, is looked for only where the plasmon lies under 5 eV.", "At 633 nm, by axis, ε is 0.44 + 20i across c and 3.1 + 7.7i along c. Depending on the polarisation, it reflects 53% across c and 32% along c, a contrast of 21 points.", "The absorption of a small sphere of it in water has no strong, clear peak between 0.5 and 5 eV, but rises to 67 μm² per μm³ by 5 eV. The sphere's plasmon needs ε₁ near −3.5 and a small ε₂.", "From 2.89 eV to 4.61 eV, ε₁ is negative for one polarisation and positive for another, and that is the widest of several such stretches. But to count as hyperbolic it has to be larger in size than ε₂ in both, and no such range is 0.05 eV wide. Within that stretch it comes nearest at 3.40 eV, where ε is −6.1 + 10i across c and 6.7 + 7.9i along c."]}, "run_times": {"this_property": ["r²SCAN single point with independent-particle optics (6 atoms, 500 k-points, 96 bands, k·p interpolation between the k-points): 60 s on 4 vCPUs (AMD EPYC)."]}}